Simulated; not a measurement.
{"title": "The resistivity that Al2Y's own point defects add", "method": "Plane-wave PAW DFT, at 570 eV with a Fermi–Dirac smearing of 0.1 eV. In a small cell of 96 sites, r²SCAN relaxed each defect from one or more shaken starts with no symmetry, and the lowest end was searched for lower electronic and magnetic states in each functional but LAK, which is run without spin, and only where r²SCAN finds no moment. A moment that gains under 0.01 eV is dropped. That form, and up to two within 0.2 eV of it, were then relaxed with their symmetry held in a large cell of 192 sites at the crystal's own lattice, which chose between them. The resistivity is that of a lone defect in the infinite metal, to all orders in the large cell's self-consistent potential (on 3×3×3 k-points), and is averaged over its equivalent sites and orientations. One at.% is one defect for each 100 of the crystal's atoms. For each self-interstitial (Al and Y), one further start was the lowest form of our separate search, in which a learned potential proposed forms and DFT relaxed them. Its end was ranked in the large cell too, and is taken if it's lower by about 0.02 eV or more. PBEsol, RPBE and LAK take the same structure, scaled to their own volume of the crystal. It's the cold, dilute limit, with no phonons, clusters or Kondo effect, and with no spin–orbit coupling unless that is named.", "our tests": "In our r²SCAN tests on about ten symmetric defects in six good metals, a denser mesh or a smearing of 0.04 eV changed the resistivity by at most 2%, and a cell of half the size by at most 4% (or 5% for one very weak scatterer). On 28 impurities' places, about twice as many fresh starts of the same kinds found nothing lower by more than about 0.01 eV, but other kinds of start often did. The functionals' spread is no bound on the error.", "lab check": "This method passed its lab check on elemental metals. The main method differed from the measured residual resistivities of 67 solutes and vacancies, in 12 elemental metals, by 30% on average, where our limit for passing is 35%. The 6 vacancies were off by a factor of 1.6 on average (5 too high), and the 12 solutes in cobalt by a factor of 1.6 on average (11 too low). The worst was a magnetic solute, too low by a factor of 4.9 in r²SCAN, but within a quarter in three other functionals. The main method differed from 6 less certain values, among them Ru's only two, by a factor of 2.3 on average. We found no measurement for Rh, Ir or a compound.", "host": {"formula": "Al2Y", "structure": "C15", "space group": "Fd-3m (227)", "a, b and c in r²SCAN, Å": [7.855, 7.855, 7.855]}, "defects": [{"defect": "Y as an extra atom that has pushed Al off its site", "the added resistivity in the dilute limit, in µΩ·cm per at.%, as a mean over directions": {"r²SCAN": 71.9, "PBEsol": 70.9, "RPBE": 68.3, "LAK": 72.2}, "the methods' range, as % of their mean": 6, "that resistivity from the small cell, in r²SCAN": {"relaxed": 74.2}, "the relaxed defect, in r²SCAN": {"nearest atoms' distances from it, Å (and those of their sites in the perfect crystal)": ["2 Al at 2.93 (2.81)", "2 Al at 2.94 (2.76)", "1 Al at 2.99 (2.63)", "1 Al at 2.99 (2.93)", "1 Al at 3.04 (0.21)", "2 Y at 3.19 (3.15)", "2 Y at 3.43 (3.37)", "1 Y at 3.46 (3.06)", "1 Y at 3.49 (3.45)"], "largest move of a host atom, Å": 3.25, "swelling of the crystal at a fixed number of sites, Å³, from the stress": 46.1}, "search": {"starts": 5, "of which ended in this form": 1, "next lowest ends, in r²SCAN": [{"eV higher, in the large cell": 1.22, "nearest atoms": {"Y": 2, "Al": 5}, "shortest distance, Å": 2.56}, {"eV higher, in the small cell": 1.58, "nearest atoms": {"Y": 1, "Al": 3}, "shortest distance, Å": 2.43}]}, "doubts": ["Some of these results are doubtful; see the notes after them."], "notes_on_the_results": {"doubts": ["A host atom has moved 3.25 Å from its site, so the method is less reliable for it."]}}, {"defect": "Al between the sites", "the added resistivity in the dilute limit, in µΩ·cm per at.%, as a mean over directions": {"r²SCAN": 35.9, "PBEsol": 37.6, "RPBE": 35.0, "LAK": 34.9}, "the methods' range, as % of their mean": 8, "that resistivity from the small cell, in r²SCAN": {"relaxed": 37.5}, "the relaxed defect, in r²SCAN": {"nearest atoms' distances from it, Å (and those of their sites in the perfect crystal)": ["3 Al at 2.45 (2.06)", "1 Y at 2.54 (1.55)"], "largest move of a host atom, Å": 1.0, "swelling of the crystal at a fixed number of sites, Å³, from the stress": 27.4}, "search": {"starts": 5, "of which ended in this form": 4, "next lowest ends, in r²SCAN": [{"eV higher, in the small cell": 1.62, "nearest atoms": {"Al": 4}, "shortest distance, Å": 2.3}]}, "doubts": ["Some of these results are doubtful; see the notes after them."], "notes_on_the_results": {"doubts": ["A host atom has moved 1.00 Å from its site, so the name says only how the defect began, and the method is less reliable for it."]}}, {"defect": "a vacancy on the Y site", "the added resistivity in the dilute limit, in µΩ·cm per at.%, as a mean over directions": {"r²SCAN": 40.7, "PBEsol": 37.8, "RPBE": 37.4, "LAK": 44.2}, "the methods' range, as % of their mean": 17, "that resistivity from the small cell, in r²SCAN": {"relaxed": 40.2, "with the host's atoms left on their sites": 44.5}, "the relaxed defect, in r²SCAN": {"nearest atoms' distances from the empty site, Å (and those of their sites in the perfect crystal)": ["4 Y at 3.16 (3.40)", "12 Al at 3.32 (3.26)"], "largest move of a host atom, Å": 0.24, "swelling of the crystal at a fixed number of sites, Å³, from the stress": -5.5}, "search": {"starts": 1}}, {"defect": "a vacancy on the Al site", "the added resistivity in the dilute limit, in µΩ·cm per at.%, as a mean over directions": {"r²SCAN": 25.9, "PBEsol": 26.7, "RPBE": 27.4, "LAK": 26.6}, "the methods' range, as % of their mean": 6, "that resistivity from the small cell, in r²SCAN": {"relaxed": 25.8, "with the host's atoms left on their sites": 25.5}, "the relaxed defect, in r²SCAN": {"nearest atoms' distances from the empty site, Å (and those of their sites in the perfect crystal)": ["6 Al at 2.75 (2.78)", "6 Y at 3.29 (3.26)"], "largest move of a host atom, Å": 0.03, "swelling of the crystal at a fixed number of sites, Å³, from the stress": -2.2}, "search": {"starts": 1}}, {"defect": "Y on the Al site", "the added resistivity in the dilute limit, in µΩ·cm per at.%, as a mean over directions": {"r²SCAN": 52.0, "PBEsol": 48.8, "RPBE": 49.1, "LAK": 52.3}, "the methods' range, as % of their mean": 7, "that resistivity from the small cell, in r²SCAN": {"relaxed": 52.3, "with the host's atoms left on their sites": 51.7}, "the relaxed defect, in r²SCAN": {"nearest atoms' distances from it, Å (and those of their sites in the perfect crystal)": ["6 Al at 2.89 (2.78)", "6 Y at 3.34 (3.26)"], "largest move of a host atom, Å": 0.12, "swelling of the crystal at a fixed number of sites, Å³, from the stress": 20.6}, "search": {"starts": 1}}, {"defect": "Al on the Y site", "the added resistivity in the dilute limit, in µΩ·cm per at.%, as a mean over directions": {"r²SCAN": 29.7, "PBEsol": 32.4, "RPBE": 29.8, "LAK": 30.3}, "the methods' range, as % of their mean": 9, "that resistivity from the small cell, in r²SCAN": {"relaxed": 31.2, "with the host's atoms left on their sites": 30.5}, "the relaxed defect, in r²SCAN": {"nearest atoms' distances from it, Å (and those of their sites in the perfect crystal)": ["4 Y at 3.25 (3.40)", "12 Al at 3.28 (3.26)"], "largest move of a host atom, Å": 0.15, "swelling of the crystal at a fixed number of sites, Å³, from the stress": -7.7, "Bader charge, e": -0.1, "host atoms' median Bader charges, e": {"Y": 1.39, "Al": -0.69}}, "search": {"starts": 1}}], "off its composition": {"about": "The host's chemical potentials are those of dilute vacancies and antisites (and of any self-interstitials that were calculated) at a low temperature. An excess is held by the commonest of them, as long as that has under 2% of its sites at 400 °C. Near that limit, or near a switch, several defects share it. In our tests the given value was then up to 45% off at that limit, and up to severalfold or more at a switch. No second phase is allowed for, so a real compound may not get that far off its composition.", "energies of formation at the exact composition, eV": {"Y as an extra atom that has pushed Al off its site": {"r²SCAN": 5.19, "PBEsol": 4.83, "RPBE": 4.72}, "Al between the sites": {"r²SCAN": 3.88, "PBEsol": 3.67, "RPBE": 3.56}, "a vacancy on the Y site": {"r²SCAN": 1.76, "PBEsol": 1.9, "RPBE": 1.59}, "a vacancy on the Al site": {"r²SCAN": 1.76, "PBEsol": 1.72, "RPBE": 1.59}, "Y on the Al site": {"r²SCAN": 2.1, "PBEsol": 1.87, "RPBE": 1.86}, "Al on the Y site": {"r²SCAN": 1.93, "PBEsol": 1.72, "RPBE": 1.64}}, "the switch for Al": "As the excess grows another defect takes it over, unless a second phase forms first. In equilibrium at 400 °C, with no vibrations, the fraction of their sites that each has at that switch is about 2e-11 in r²SCAN and 6e-12 in RPBE. In PBEsol there's none while they're dilute.", "an excess of Al, below the switch": {"is held by": {"r²SCAN": "a vacancy on the Y site", "PBEsol": "Al on the Y site", "RPBE": "a vacancy on the Y site"}, "added resistivity in the dilute limit, µΩ·cm for each at.% more Al": {"r²SCAN": 61.1, "PBEsol": 32.4, "RPBE": 56.1}}, "an excess of Al, above the switch": {"is held by": {"r²SCAN": "Al on the Y site", "PBEsol": "Al on the Y site", "RPBE": "Al on the Y site"}, "added resistivity in the dilute limit, µΩ·cm for each at.% more Al": {"r²SCAN": 29.7, "PBEsol": 32.4, "RPBE": 29.8}}, "the switch for Y": "As the excess grows another defect takes it over, unless a second phase forms first. In equilibrium at 400 °C, with no vibrations, the fraction of their sites that each has at that switch is about 1e-12 in r²SCAN, 5e-13 in PBEsol and 1e-11 in RPBE.", "an excess of Y, below the switch": {"is held by": {"r²SCAN": "a vacancy on the Al site", "PBEsol": "a vacancy on the Al site", "RPBE": "a vacancy on the Al site"}, "added resistivity in the dilute limit, µΩ·cm for each at.% more Y": {"r²SCAN": 77.7, "PBEsol": 80.1, "RPBE": 82.2}}, "an excess of Y, above the switch": {"is held by": {"r²SCAN": "Y on the Al site", "PBEsol": "Y on the Al site", "RPBE": "Y on the Al site"}, "added resistivity in the dilute limit, µΩ·cm for each at.% more Y": {"r²SCAN": 52.0, "PBEsol": 48.8, "RPBE": 49.1}}}, "series": ["The resistivity of compounds for wiring that are off their composition", "The resistivity of self-interstitials in conductors for wiring", "The resistivity of vacancies in conductors for wiring", "The resistivity of antisites in conductors for wiring"], "structures, in r²SCAN": {"crystal": {"primitive vectors, Å": [[0.0, 3.9274, 3.9274], [3.9274, 0.0, 3.9274], [3.9274, 3.9274, 0.0]], "atoms, Å": ["Y 5.8912 5.8912 5.8912", "Y 3.9274 3.9274 3.9274", "Al 2.9456 0.9819 2.9456", "Al 2.9456 2.9456 0.9819", "Al 0.9819 2.9456 2.9456", "Al 0.9819 0.9819 0.9819"], "supercell, in primitive vectors": [[-2, 2, -2], [2, -2, -2], [-2, -2, 2]]}, "Y as an extra atom that has pushed Al off its site": {"place in the crystal, Å": [-0.835, -5.016, 12.871], "nearest atoms, from there": ["Y 0 0 0", "Al -2.205 0.111 1.929", "Al -2.205 -1.929 -0.111", "Al 1.877 0.179 -2.253", "Al 1.877 2.253 -0.179", "Al -0.594 -2.069 2.069", "Al -0.133 2.113 -2.113", "Al 1.819 -1.72 1.72", "Y 0.929 -2.864 -1.061", "Y 0.929 1.061 2.864", "Y -1.145 -0.91 -3.099", "Y -1.145 3.099 0.91", "Y 3.436 -0.312 0.312", "Y -3.118 1.111 -1.111", "Al 3.859 -1.898 -2.215", "Al 3.859 2.215 1.898", "Al 1.846 -1.869 -4.08", "Al 1.846 4.08 1.869", "Al -2.128 -3.853 -2.078", "Al -2.128 2.078 3.853", "Al 1.693 -4.169 2.038", "Al 1.693 -2.038 4.169", "Al -4.096 -1.882 -2.093", "Al -4.096 2.093 1.882", "Al -2.113 4.056 -2.087", "Al -2.113 2.087 -4.056"]}, "Al between the sites": {"place in the crystal, Å": [4.998, 2.857, 1.07], "nearest atoms, from there": ["Al 0 0 0", "Al -0.249 2.424 -0.249", "Al -2.424 0.249 -0.249", "Al -0.249 0.249 -2.424", "Y 1.468 -1.468 1.468", "Y -1.003 -2.758 -1.003", "Y -1.003 1.003 2.758", "Y 2.758 1.003 -1.003", "Al 1.866 1.972 1.866", "Al -1.972 -1.866 1.866", "Al 1.866 -1.866 -1.972", "Al -2.153 2.153 -2.153", "Al 1.925 0.117 3.964", "Al -0.117 -1.925 3.964", "Al 1.925 -3.964 -0.117", "Al -0.117 -3.964 1.925", "Al 3.964 0.117 1.925", "Al 3.964 -1.925 -0.117", "Y -3.076 -0.882 -3.076", "Y 0.882 3.076 -3.076", "Y -3.076 3.076 0.882", "Al 1.883 4.026 -0.088", "Al -0.088 4.026 1.883", "Al -4.026 0.088 1.883", "Al -4.026 -1.883 -0.088", "Al 1.883 0.088 -4.026", "Al -0.088 -1.883 -4.026"]}, "a vacancy on the Y site": {"place in the crystal, Å": [5.891, 5.891, 5.891], "nearest atoms, from there": ["Y -1.827 1.827 1.827", "Y 1.827 -1.827 1.827", "Y 1.827 1.827 -1.827", "Y -1.827 -1.827 -1.827", "Al -2.993 -1.014 1.014", "Al -2.993 1.014 -1.014", "Al 2.993 1.014 1.014", "Al 2.993 -1.014 -1.014", "Al 1.014 2.993 1.014", "Al -1.014 2.993 -1.014", "Al 1.014 1.014 2.993", "Al -1.014 -1.014 2.993", "Al 1.014 -2.993 -1.014", "Al -1.014 -2.993 1.014", "Al 1.014 -1.014 -2.993", "Al -1.014 1.014 -2.993"]}, "a vacancy on the Al site": {"place in the crystal, Å": [2.946, 0.982, 2.946], "nearest atoms, from there": ["Al 0.007 -1.944 1.944", "Al 1.944 -0.007 1.944", "Al -0.007 1.944 -1.944", "Al -1.944 1.944 -0.007", "Al -1.944 0.007 -1.944", "Al 1.944 -1.944 0.007", "Y -0.99 -2.977 -0.99", "Y 2.977 0.99 -0.99", "Y 0.99 -0.99 -2.977", "Y -0.99 0.99 2.977", "Y -2.977 -0.99 0.99", "Y 0.99 2.977 0.99", "Al -1.965 3.924 1.974", "Al -1.974 -1.965 3.924", "Al -1.974 -3.924 1.965", "Al -3.924 1.965 1.974", "Al -1.965 -1.974 -3.924", "Al 3.924 1.974 1.965", "Al 1.965 1.974 3.924", "Al 1.974 3.924 -1.965", "Al -3.924 -1.974 -1.965", "Al 1.974 1.965 -3.924", "Al 3.924 -1.965 -1.974", "Al 1.965 -3.924 -1.974"]}, "Y on the Al site": {"place in the crystal, Å": [2.946, 0.982, 2.946], "nearest atoms, from there": ["Y 0 0 0", "Al 0.007 -2.045 2.045", "Al 2.045 -0.007 2.045", "Al -0.007 2.045 -2.045", "Al -2.045 2.045 -0.007", "Al -2.045 0.007 -2.045", "Al 2.045 -2.045 0.007", "Y -1.021 -3.017 -1.021", "Y 3.017 1.021 -1.021", "Y 1.021 -1.021 -3.017", "Y -1.021 1.021 3.017", "Y -3.017 -1.021 1.021", "Y 1.021 3.017 1.021", "Al -1.987 3.958 1.991", "Al -1.991 -1.987 3.958", "Al -1.991 -3.958 1.987", "Al -3.958 1.987 1.991", "Al -1.987 -1.991 -3.958", "Al 3.958 1.991 1.987", "Al 1.987 1.991 3.958", "Al 1.991 3.958 -1.987", "Al -3.958 -1.991 -1.987", "Al 1.991 1.987 -3.958", "Al 3.958 -1.987 -1.991", "Al 1.987 -3.958 -1.991"]}, "Al on the Y site": {"place in the crystal, Å": [5.891, 5.891, 5.891], "nearest atoms, from there": ["Al 0 0 0", "Y -1.877 1.877 1.877", "Y 1.877 -1.877 1.877", "Y 1.877 1.877 -1.877", "Y -1.877 -1.877 -1.877", "Al -2.96 -1.001 1.001", "Al -2.96 1.001 -1.001", "Al 2.96 1.001 1.001", "Al 2.96 -1.001 -1.001", "Al 1.001 2.96 1.001", "Al -1.001 2.96 -1.001", "Al 1.001 1.001 2.96", "Al -1.001 -1.001 2.96", "Al 1.001 -2.96 -1.001", "Al -1.001 -2.96 1.001", "Al 1.001 -1.001 -2.96", "Al -1.001 1.001 -2.96"]}}, "run_times": ["r²SCAN relaxation of the perfect crystal (6 atoms): 11 s on 8 vCPUs (AMD EPYC).", "r²SCAN relaxations from several starts, without symmetry, in the DFT code, 8 runs (95 to 97 atoms): 741 to 1,730 s each on 16 vCPUs (AMD EPYC, Intel Xeon).", "r²SCAN relaxation, 7 runs (191 to 193 atoms): 112 to 518 s each on 16 vCPUs (AMD EPYC, Intel Xeon).", "r²SCAN search for lower electronic states in the DFT code, 6 runs (95 to 97 atoms): 427 to 571 s each on 16 vCPUs (AMD EPYC).", "PBEsol stresses of the perfect crystal, for its volume, in the DFT code (6 atoms): 15 s on 8 vCPUs (AMD EPYC).", "PBEsol search for lower electronic states in the DFT code, 6 runs (95 to 97 atoms): 148 to 251 s each on 16 vCPUs (AMD EPYC).", "RPBE stresses of the perfect crystal, for its volume, in the DFT code (6 atoms): 16 s on 8 vCPUs (AMD EPYC).", "RPBE search for lower electronic states in the DFT code, 6 runs (95 to 97 atoms): 193 to 864 s each on 16 vCPUs (AMD EPYC, Intel Xeon).", "r²SCAN residual resistivity in the DFT code, 16 runs (95 to 193 atoms): 71 to 1,029 s each on 16 vCPUs (AMD EPYC, Intel Xeon).", "PBEsol residual resistivity in the DFT code, 6 runs (191 to 193 atoms): 180 to 375 s each on 16 vCPUs (AMD EPYC, Intel Xeon).", "RPBE residual resistivity in the DFT code, 6 runs (191 to 193 atoms): 198 to 387 s each on 16 vCPUs (AMD EPYC, Intel Xeon).", "LAK stresses of the perfect crystal, for its volume, in the DFT code (6 atoms): 31 s on 8 vCPUs (Intel Xeon).", "LAK residual resistivity in the DFT code, 6 runs (191 to 193 atoms): 272 to 554 s each on 16 vCPUs (AMD EPYC, Intel Xeon).", "r²SCAN single point on the perfect supercell in the DFT code, 2 runs (96 to 192 atoms): 13 to 31 s each on 16 vCPUs (AMD EPYC).", "PBEsol single point on the perfect supercell in the DFT code (192 atoms): 25 s on 16 vCPUs (AMD EPYC).", "RPBE single point on the perfect supercell in the DFT code (192 atoms): 29 s on 16 vCPUs (AMD EPYC).", "r²SCAN stresses of the perfect crystal, for its volume, in the DFT code (6 atoms): 29 s on 8 vCPUs (Intel Xeon)."]}